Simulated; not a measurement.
{"formula": "Cs4Ce3PuSe8", "space_group": "R-3m", "property": "magnetic ground state among collinear orders", "method": {"name": "r²SCAN+rVV10", "program": "dft", "known_error": "On compounds of Ce, Yb and the actinides in our tests, it told rightly whether a magnet has a net moment or is an antiferromagnet in 29 of 41, and gave moments to 30 of 43 that have no magnetic order."}, "notes": ["The moments are spins alone, and a site's is that within a sphere whose radius is about 0.4 of its atom's shortest bond.", "A label such as Se2 counts that element's sites, in the structure's order.", "r²SCAN leaves the 4f electron of trivalent Ce at the Fermi level, which can make an insulator a metal. A partly filled 4f shell has several states in r²SCAN, and a calculation can end in one that is up to 0.1 eV per atom above the lowest.", "A partly filled 5f shell has several states in r²SCAN, and a calculation can end in one that is up to 0.1 eV per atom above the lowest, with another gap and another ranking of the magnetic orders.", "The moments on plutonium are the spins alone, without the orbital moment, which opposes the spin and is usually as large or larger. The real moments on plutonium, and their order, may be quite different, or they may vanish. With five 5f electrons plutonium's real moment is about 1 μB at most, and with six it is zero, so a larger spin here doesn't mean a larger real moment.", "r²SCAN puts the filled 5f levels of plutonium too high and the empty ones too low, so the real gap may be much wider than r²SCAN's.", "The moment on Ce is the spin alone, without the orbital moment, which opposes the spin and is usually larger."], "caution": "Some of these results are doubtful; see the notes after them.", "structure": {"cell": {"a": 8.785, "c": 24.88}, "sites": [["Cs", "3a", 0, 0, 0], ["Cs", "9e", 0.5, 0, 0], ["Ce", "9d", 0.5, 0, 0.5], ["Pu", "3b", 0, 0, 0.5], ["Se", "6c", 0, 0, 0.2308], ["Se", "18h", 0.168, 0.832, 0.1035]], "relaxed_in": "r²SCAN+rVV10", "starting_structure": "a calculated one from the Alexandria database"}, "values": {"magnetic_order": "ferrimagnetic", "kind_of_order_is_decided_in_this_method": false, "net_moment_μB_per_formula_unit": 6.0, "magnetisation_T": 0.13, "site_moments_μB": {"Ce": [1.02, -1.01], "Pu": 4.84, "Se2": -0.03}, "list_of_orders": [{"order": "the ground state's order (spins opposed in 2/3 of the Ce–Ce pairs at 4.39 Å, 2/3 at 8.67 Å and 1/3 of the Ce–Pu pairs at 4.39 Å)", "energy_meV_per_magnetic_atom": -55}, {"order": "spins opposed in 2/3 of the Ce–Ce pairs at 4.39 Å, 2/3 at 8.67 Å and 2/3 of the Ce–Pu pairs at 4.39 Å", "energy_meV_per_magnetic_atom": -54}, {"order": "spins opposed in none of the Ce–Ce pairs at 4.39 Å, all at 8.67 Å and all of the Ce–Pu pairs at 4.39 Å", "energy_meV_per_magnetic_atom": -9.3}, {"order": "parallel spins", "energy_meV_per_magnetic_atom": 0}, {"order": "Ce opposed to Pu (spins opposed in none of the Ce–Ce pairs at 4.39 Å, none at 8.67 Å and all of the Ce–Pu pairs at 4.39 Å)", "energy_meV_per_magnetic_atom": 4.0}]}, "ground_state": {"method": "r²SCAN+rVV10", "program": "dft", "energy_above_hull_meV_per_atom": 1}, "notes_on_the_results": {"notes": ["By their coarse meshes of k-points, the list's energies can be several meV off.", "The magnetic order is undecided, since the lowest states are too close to rank with confidence. One of them has a net moment of 4.0 μB per formula unit, and the values are for another. Ce spins are opposed in 2/3 of the Ce–Ce pairs at 4.39 Å.", "This is the lowest state found from ten collinear starts. The list's distances and energies, per Ce or Pu atom, are from rougher runs with fewer k-points, on the structure relaxed from parallel spins. With the full k-points, and relaxed only where that promised a gain, this state lies 55 meV per Ce or Pu atom below parallel spins. Relaxing this order promised next to no gain, so its structure is the one to which the parallel start relaxed. The list leaves out further states, from 0.0 up. In the list, the states at −9.3, 0 and +4.0 are metals.", "The starting structure's symmetry leaves electrons in a partly filled degenerate level, which this order's lower symmetry splits. Parallel spins weren't found with it split alike, so the difference between the two isn't a coupling of spins alone.", "Spin–orbit coupling, which the search of orders leaves out, splits an f shell's levels by itself, so the real crystal may gain nothing by distorting.", "Its bands and formation energy have no values with spin–orbit coupling, since the further runs for that didn't find the crystal's gap again, even without the coupling.", "The sizes of their spin moments in μB with the coupling, and in brackets without it, are: Ce 1.00 (1.01), Pu 4.67 (4.85), net 5.84 (6.00) per formula unit."]}}